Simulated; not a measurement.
{"formula": "InAl7N8", "space_group": "Cm", "property": "a dopant's or impurity's charge states, levels and formation energy", "of": {"defect": "K on In's site"}, "series": ["Guests on In's site in InAl7N8 (Cm)", "K on In's site in different crystals"], "results": {"r²SCAN": {"method": {"name": "r²SCAN supercell at one k-point, searched from several starting structures in PBEsol, corrected for its size, and set against HSE06's band edges, with the energies of the states that are stable or nearly so from a larger supercell of 128 atoms", "program": "VASP 6.6.1 for the supercells and the alignment of the band edges, and our DFT code for the host's permittivities, gap in HSE06 and competing phases, with our own scripts for the search, the relaxations and the size correction", "known_error": "As it's run here, against 16 measured levels of s and p elements on a site (12 in Si or Ge), this method was 0.09 eV off on average, or 7% of the gap (34% at worst), where guessing mid-gap is 31% off. That passed our mark. It gave no value for 2 more. The tests of the method as it's run here weren't blind: the calculation, and our rules for which values count, were refined after results on those cases had been seen, though nothing was fitted to them. Localised holes have come out as much as 0.8 eV too deep, which for Zn in Ga₂O₃ was 108% of the measured depth. Formation energies were checked only for 8 interstitial 3d metals in Si, and were 0.43 eV (16%) from measured ones on average, and mostly too low.", "formation_energies": "They are VASP's, all raised by 0.06 eV, which is our DFT code's difference from it on single points at a charge of −2, each with its own elements. That is because VASP's PAW files here are lighter."}, "values": {"host_band_gap_in_HSE06_eV": 4.53, "stable_charges": [0, -1, -2], "further_charges_may_be_stable": true, "transition_levels": [{"charges": "0/-1", "above_valence_band_eV": null, "below_conduction_band_eV": null}, {"charges": "-1/-2", "rests_on": "the carrier's orbital in the distorted cell without it, which avoids self-interaction", "above_valence_band_eV": 2.67, "below_conduction_band_eV": 1.86, "kind": "hole localised at the defect"}], "formation_energy_with_fermi_level_at_valence_band_top_eV": {"0": null, "-1": 9.02, "-2": 11.69}, "formation_energy_with_fermi_level_in_mid_gap_eV": 6.75, "growth_for_these_energies": {"chemical_potentials_from_elements_at_0_K_eV": {"K": -1.32, "In": 0.0}, "in_equilibrium_with": ["the phases into which the crystal would decompose, in its place", "elemental In", "solid InN from the Materials Project", "solid KIn₇ (structure by analogy)"]}, "unpaired_electrons": {"-1": 1, "-2": 0}, "capture_of_a_carrier": {"charge_before": -1, "captures": "electron", "zero_phonon_line_eV": 1.86, "relaxation_energy_eV": 0.73, "mean_phonon_energy_meV": 71, "huang_rhys_factor": 10.4, "classical_barrier_to_nonradiative_capture_eV": 0.44, "emission_peak_if_radiative_eV": 1.13, "emission_width_at_300_K_eV": 0.57}}, "bader_charges": {"method": "Bader's partition of r²SCAN's density in our DFT code, on VASP's structures and spins, in units of e. They are usually much smaller than formal charges.", "by_the_cell's_charge": {"−2": {"guest": 0.67, "atom_that_it_replaces": 1.54, "nearest_neighbours": [{"element": "N", "count": 4, "mean_charge": -2.42, "in_the_perfect_crystal": -2.27}]}}}, "second_code": {"method": "Our DFT code repeated the stable states in r²SCAN as single points on VASP's structures and spins, with its own PAW files and its own energies of the elements. It then searched each for a lower electronic state, with the spin free and the atoms held. The structures, the band edges, any change in a larger supercell and any hydrogen-like estimate are taken from the first calculation, so those aren't checked. For a localised carrier only the closed shell at its structure was repeated, since its energy is taken from that.", "levels_above_valence_band": {"(−1/−2)": {"VASP_eV": 2.67, "dft_eV": 2.66, "difference_as_percent_of_the_gap": -0.3}}, "formation_energy_from_the_elements_in_mid_gap": {"VASP_eV": 5.38, "dft_eV": 5.43, "difference_as_percent": 1.1}, "search_by_charge": {"−2": "It found no state more than 0.05 eV lower."}}}, "HSE06": {"method": {"name": "HSE06 supercell at one k-point, with the atoms relaxed from where r²SCAN left them after a search in PBEsol, and from its own state with a further hole, and corrected for its size, with r²SCAN's changes of energy in a larger supercell of 128 atoms", "program": "Our DFT code, after the semilocal runs in VASP 6.6.1, with our own scripts for the search, the relaxations and the size correction", "known_error": "As it's run here, against 18 measured levels of s and p elements on a site (13 in Si or Ge), this method was 0.08 eV off on average, or 9% of the gap (36% at worst), and mostly too high, where guessing mid-gap is 32% off. That passed our mark. The tests of the method as it's run here weren't blind: the calculation, and our rules for which values count, were refined after results on those cases had been seen, though nothing was fitted to them. It usually binds a localised hole less deeply than the study in r²SCAN does."}, "values": {"host_band_gap_eV": 4.54, "stable_charges": [2, 1, 0, -1, -2], "further_charges_may_be_stable": true, "transition_levels": [{"charges": "+2/+1", "above_valence_band_eV": 0.57, "below_conduction_band_eV": 3.97}, {"charges": "+1/0", "above_valence_band_eV": 1.17, "below_conduction_band_eV": 3.37}, {"charges": "0/-1", "above_valence_band_eV": 1.76, "below_conduction_band_eV": 2.78}, {"charges": "-1/-2", "above_valence_band_eV": 2.34, "below_conduction_band_eV": 2.2}], "capture_of_a_carrier": {"charge_before": -1, "captures": "electron", "zero_phonon_line_eV": 2.2, "relaxation_energy_eV": 0.85, "mean_phonon_energy_meV": 70, "huang_rhys_factor": 12.1, "classical_barrier_to_nonradiative_capture_eV": 0.54, "emission_peak_if_radiative_eV": 1.36, "emission_width_at_300_K_eV": 0.61}}}, "DD-RSH-CAM": {"method": {"name": "DD-RSH-CAM supercell at one k-point, with the atoms relaxed from where r²SCAN left them after a search in PBEsol, and corrected for its size, with r²SCAN's changes of energy in a larger supercell of 128 atoms", "program": "Our DFT code, after the semilocal runs in VASP 6.6.1, with our own scripts for the search, the relaxations and the size correction", "known_error": "As it's run here, against 16 measured levels of s and p elements on a site (13 in Si or Ge), this method was 0.10 eV off on average, or 10% of the gap (42% at worst), and mostly too high, where guessing mid-gap is 31% off. That passed our mark. It gave no value for 2 more. The tests of the method as it's run here weren't blind: the calculation, and our rules for which values count, were refined after results on those cases had been seen, though nothing was fitted to them. Localised holes have come out over 1 eV too deep, which for Li in MgO is over 150% of the measured depth."}, "values": {"host_band_gap_eV": 5.22, "stable_charges": [2, 1, 0, -1, -2], "transition_levels": [{"charges": "+2/+1", "above_valence_band_eV": 1.17, "below_conduction_band_eV": 4.05}, {"charges": "+1/0", "above_valence_band_eV": 1.82, "below_conduction_band_eV": 3.4}, {"charges": "0/-1", "above_valence_band_eV": 2.42, "below_conduction_band_eV": 2.79}, {"charges": "-1/-2", "above_valence_band_eV": 3.0, "below_conduction_band_eV": 2.22}], "capture_of_a_carrier": {"charge_before": 0, "captures": "electron", "zero_phonon_line_eV": 2.79, "relaxation_energy_eV": 0.86, "mean_phonon_energy_meV": 68, "huang_rhys_factor": 12.6, "classical_barrier_to_nonradiative_capture_eV": 1.09, "emission_peak_if_radiative_eV": 1.94, "emission_width_at_300_K_eV": 0.61}}}}, "agreement": "The functionals r²SCAN, HSE06 and DD-RSH-CAM agree that this defect can turn negative (an acceptor level), but not on whether it can also turn positive (a donor level): in r²SCAN it is stable at a charge of 0, −1 and −2; in HSE06 and DD-RSH-CAM at +2, +1, 0, −1 and −2. A level counts here however deep it is, and needn't dope the crystal. In r²SCAN a state at a disputed charge isn't counted, so that difference may not be real. Further charges may be stable in r²SCAN and HSE06. Of the levels that can be compared, (+2/+1) differs most: HSE06 and DD-RSH-CAM put it 13% and 22% of the way up their gaps, and differ by 9% of the gap. Levels that aren't settled in r²SCAN are left out of this comparison, and may differ more. These results aren't independent: the hybrids start from r²SCAN's structures and spins, from each other's, or from their own with a further hole, and try no other charge, and r²SCAN takes HSE06's band edges.", "formation_energy_from_the_elements_in_mid_gap": {"about": "The guest comes from its element at 0 K, and any atom that it replaces returns to its own, so no compound limits their chemical potentials. The Fermi level is in the middle of HSE06's gap, and each method has its own lowest charge there. The elements have r²SCAN's structures and magnetic orders in each method, but for weak moments and moves worth under 0.05 eV, and any change that r²SCAN found in a larger supercell is added in each, unless the notes on HSE06 say otherwise. Unless it's noted otherwise, the r²SCAN and rev-vdW-DF2 values are VASP's, shifted by our DFT code's difference from it on single points in r²SCAN. The HSE06 value comes from the same code and supercells as its levels, with no dispersion forces. The rev-vdW-DF2 value comes from single points in VASP on r²SCAN's structures and spins, at each charge within 0.5 eV of the lowest in r²SCAN. HSE06's and rev-vdW-DF2's formation energies haven't been checked against measurements.", "r²SCAN": {"program": "VASP, shifted towards our DFT code", "charge": -1, "energy_eV": 5.43}, "HSE06": {"program": "our DFT code", "charge": -1, "energy_eV": 5.72, "by_charge_with_fermi_level_at_valence_band_top_eV": {"+2": 4.48, "+1": 5.05, "0": 6.22, "−1": 7.99, "−2": 10.32}}, "rev-vdW-DF2": {"no_value": "In r²SCAN the state in mid-gap has a localised carrier that this functional isn't expected to hold, so it wasn't run."}, "agreement": {"on_the_sign": "they agree", "spread_eV": 0.29, "spread_as_percent_of_the_mean_size": 5}}, "explaining_quantities": {"about": "These are for the first supercell, and the charges that came out stable, except those whose energy is only an estimate. Each functional relaxes from the last one's structure, and stops once it's predicted to gain under 8 meV more (16 in r²SCAN, after its first step), so distances may be a few hundredths of an Å off its own minimum, or still the last one's. One k-point can split bonds that should be equal, by as much as 6% for a soft centre in a narrow gap, and so a splitting of that size doesn't show a real distortion. A guest's move off its site may be false too. Orbitals are Kohn–Sham ones at the supercell's one k-point, which misses the band edges, and count from that functional's own valence-band top with no correction for the cell's charge, so they aren't transition levels. The nearest atoms needn't all be bonded.", "host_band_edges_on_r²SCAN's_structure_with_the_mean_potentials_aligned": {"r²SCAN": {"valence_band_top_eV": 0.0, "conduction_band_bottom_eV": 3.81}, "HSE06": {"valence_band_top_eV": -0.63, "conduction_band_bottom_eV": 3.9}}, "host_static_permittivity_in_r²SCAN_principal_values": [8.3, 8.3, 9.5], "r²SCAN": {"moments_and_shares": "within VASP's atomic spheres", "nearest_atoms_of_the_replaced_atom_Å": {"N": [2.08, 2.08, 2.09, 2.11]}, "by_charge": {"-1": {"nearest_atoms_Å": {"N": [2.25, 2.34, 2.34, 2.4]}, "guest_off_its_site_Å": 0.23, "largest_move_of_a_host_atom_Å": 0.37, "percent_of_the_trapped_carrier_on_the_guest": 16}, "-2": {"nearest_atoms_Å": {"N": [2.33, 2.33, 2.34, 2.38]}, "guest_off_its_site_Å": 0.17, "largest_move_of_a_host_atom_Å": 0.43, "the_cell's_moment_μB": 0, "highest_filled_orbital": {"eV": 1.1, "percent_on_the_guest": 11}, "lowest_empty_orbital": {"eV": 4.94, "percent_on_the_guest": 1}}}}, "HSE06": {"moments_and_shares": "Hirshfeld's and Voronoi's, in our DFT code", "nearest_atoms_of_the_replaced_atom_Å": {"N": [2.08, 2.08, 2.08, 2.11]}, "by_charge": {"+2": {"nearest_atoms_Å": {"N": [2.31, 2.32, 2.32, 2.35]}, "guest_off_its_site_Å": 0.03, "largest_move_of_a_host_atom_Å": 0.26, "the_cell's_moment_μB": 2, "moment_on_the_guest_μB": 0.13, "highest_filled_orbital": {"eV": -0.19, "percent_on_the_guest": 0}, "lowest_empty_orbital": {"eV": 1.94, "percent_on_the_guest": 7}}, "+1": {"nearest_atoms_Å": {"N": [2.3, 2.31, 2.31, 2.4]}, "guest_off_its_site_Å": 0.1, "largest_move_of_a_host_atom_Å": 0.27, "the_cell's_moment_μB": 3, "moment_on_the_guest_μB": 0.19, "highest_filled_orbital": {"eV": 0.49, "percent_on_the_guest": 4}, "lowest_empty_orbital": {"eV": 1.99, "percent_on_the_guest": 7}}, "0": {"nearest_atoms_Å": {"N": [2.28, 2.29, 2.34, 2.4]}, "guest_off_its_site_Å": 0.21, "largest_move_of_a_host_atom_Å": 0.3, "the_cell's_moment_μB": 2, "moment_on_the_guest_μB": 0.13, "highest_filled_orbital": {"eV": 0.71, "percent_on_the_guest": 5}, "lowest_empty_orbital": {"eV": 2.28, "percent_on_the_guest": 7}}, "-1": {"nearest_atoms_Å": {"N": [2.26, 2.34, 2.34, 2.39]}, "guest_off_its_site_Å": 0.23, "largest_move_of_a_host_atom_Å": 0.36, "the_cell's_moment_μB": 1, "moment_on_the_guest_μB": 0.07, "highest_filled_orbital": {"eV": 0.92, "percent_on_the_guest": 5}, "lowest_empty_orbital": {"eV": 2.61, "percent_on_the_guest": 7}}, "-2": {"nearest_atoms_Å": {"N": [2.34, 2.34, 2.34, 2.39]}, "guest_off_its_site_Å": 0.17, "largest_move_of_a_host_atom_Å": 0.45, "the_cell's_moment_μB": 0, "highest_filled_orbital": {"eV": 1.02, "percent_on_the_guest": 6}, "lowest_empty_orbital": {"eV": 5.7, "percent_on_the_guest": 0}}}}, "DD-RSH-CAM": {"moments_and_shares": "Hirshfeld's and Voronoi's, in our DFT code", "nearest_atoms_of_the_replaced_atom_Å": {"N": [2.08, 2.08, 2.08, 2.11]}, "by_charge": {"+2": {"nearest_atoms_Å": {"N": [2.3, 2.31, 2.31, 2.34]}, "guest_off_its_site_Å": 0.03, "largest_move_of_a_host_atom_Å": 0.25, "the_cell's_moment_μB": 2, "moment_on_the_guest_μB": 0.13, "highest_filled_orbital": {"eV": -0.2, "percent_on_the_guest": 0}, "lowest_empty_orbital": {"eV": 3.06, "percent_on_the_guest": 8}}, "+1": {"nearest_atoms_Å": {"N": [2.3, 2.3, 2.3, 2.41]}, "guest_off_its_site_Å": 0.1, "largest_move_of_a_host_atom_Å": 0.27, "the_cell's_moment_μB": 3, "moment_on_the_guest_μB": 0.19, "highest_filled_orbital": {"eV": 0.48, "percent_on_the_guest": 4}, "lowest_empty_orbital": {"eV": 3.17, "percent_on_the_guest": 8}}, "0": {"nearest_atoms_Å": {"N": [2.27, 2.28, 2.34, 2.39]}, "guest_off_its_site_Å": 0.2, "largest_move_of_a_host_atom_Å": 0.31, "the_cell's_moment_μB": 2, "moment_on_the_guest_μB": 0.13, "highest_filled_orbital": {"eV": 0.76, "percent_on_the_guest": 5}, "lowest_empty_orbital": {"eV": 3.51, "percent_on_the_guest": 8}}, "-1": {"nearest_atoms_Å": {"N": [2.26, 2.34, 2.34, 2.4]}, "guest_off_its_site_Å": 0.23, "largest_move_of_a_host_atom_Å": 0.37, "the_cell's_moment_μB": 1, "moment_on_the_guest_μB": 0.07, "highest_filled_orbital": {"eV": 0.92, "percent_on_the_guest": 5}, "lowest_empty_orbital": {"eV": 3.86, "percent_on_the_guest": 7}}, "-2": {"nearest_atoms_Å": {"N": [2.34, 2.34, 2.34, 2.39]}, "guest_off_its_site_Å": 0.18, "largest_move_of_a_host_atom_Å": 0.45, "the_cell's_moment_μB": 0, "highest_filled_orbital": {"eV": 1.02, "percent_on_the_guest": 5}, "lowest_empty_orbital": {"eV": 6.47, "percent_on_the_guest": 1}}}}}, "structure": {"host": {"relaxed_in": "r²SCAN", "relaxed_by": "our DFT code", "cell": {"a": 10.17, "b": 6.315, "c": 7.464, "beta": 132.77}, "sites": [["In", "2a", 0, 0, 0], ["Al", "2a", 0.0872, 0, 0.6678], ["Al", "2a", 0.5008, 0, 0.0076], ["Al", "2a", 0.5767, 0, 0.6676], ["Al", "4b", 0.2497, 0.2528, 0.5039], ["Al", "4b", 0.3373, 0.2498, 0.1753], ["N", "2a", 0.2086, 0, 0.0022], ["N", "2a", 0.277, 0, 0.6695], ["N", "2a", 0.6919, 0, 0.0059], ["N", "2a", 0.7506, 0, 0.6437], ["N", "4b", 0.0273, 0.2674, 0.1858], ["N", "4b", 0.439, 0.2528, 0.5054]], "starting_structure": "an ordered model of a disordered alloy, made by putting other elements into a structure from the Materials Project or the Crystallography Open Database and relaxing it with the learned potential PET-OMat"}, "defect_in_r²SCAN": {"supercell_vectors_Å": [[-5.07, 6.315, 5.478], [5.07, 6.315, -5.478], [-5.1, 6.315, -5.481]], "the_16_nearest_atoms_from_the_guest_by_charge_Å": {"-1": [["N", -0.97, 0.0, -2.03], ["N", -0.81, -1.77, 1.3], ["N", -0.81, 1.77, 1.3], ["N", 2.39, 0.0, 0.22], ["Al", 2.53, 0.0, -1.61], ["Al", -0.13, 1.61, -2.55], ["Al", -0.13, -1.61, -2.55], ["Al", -0.15, -3.13, 0.3], ["Al", -0.15, 3.13, 0.3], ["Al", 2.48, 1.57, 1.19], ["Al", 2.48, -1.57, 1.19], ["Al", -2.84, 0.0, -1.61], ["Al", -2.62, -1.57, 1.18], ["Al", -2.62, 1.57, 1.18], ["N", -3.29, 0.0, 0.24], ["Al", -0.13, -1.6, 2.96]], "-2": [["N", -0.91, 1.8, 1.17], ["N", -0.91, -1.8, 1.17], ["N", -1.02, 0.0, -2.1], ["N", 2.38, 0.0, 0.06], ["Al", 2.47, 0.0, -1.78], ["Al", 2.43, 1.58, 1.03], ["Al", 2.43, -1.58, 1.03], ["Al", -0.24, -1.53, -2.67], ["Al", -0.24, 1.53, -2.67], ["Al", -0.23, -3.13, 0.14], ["Al", -0.23, 3.13, 0.14], ["Al", -0.21, 1.61, 2.81], ["Al", -0.21, -1.61, 2.81], ["Al", -2.7, -1.56, 1.02], ["Al", -2.7, 1.56, 1.02], ["Al", -2.81, 0.0, -1.76]]}}}, "notes": {"on all the methods": ["Charges from +2 to −2 were calculated, in a supercell of 64 atoms whose images lie 9.8 Å apart. There, at one mean-value k-point, away from Γ, VASP relaxed 60 defect structures with PBEsol, and then, with r²SCAN, the best at each charge that the defect held. A relaxation stops, often at its first step in the second functional, once it is predicted to gain under 4 meV more in the first or 8 meV in the second (16 after its first step), and that gain is counted. One that runs out of steps may have up to 50 meV left. The size correction (after Kumagai and Oba) uses a static permittivity of 8.3 to 9.5 by axis. Of the structures in PBEsol, 28 began from random distortions, at charges of +2, +1, 0, −1 and −2. Where PBEsol left other forms near the best there, the lowest few were relaxed in r²SCAN too. Last, one in PBEsol began from the best structure of a nearby charge. That stage found no clearly lower state that is counted.", "At a charge of 0 at least one starting structure didn't settle, or moved atoms too far out for this cell, and is left out.", "Only the nearest neighbours are listed, so longer bonds may be left out.", "Every value leaves out spin–orbit coupling, which in r²SCAN hardly changes the host's gap.", "The host was relaxed with its symmetry kept. On a coarser k-mesh that both codes took, VASP's gap with the supercell's PAW files differs from our DFT code's in HSE06 by −0.011 eV (−0.2%), and in DD-RSH-CAM by −0.041 eV (−0.8%). The conduction-band bottom is set by our DFT code's gap, so depths below it from VASP's cells would change by as much against VASP's own.", "DD-RSH-CAM's share of exact exchange comes from the electronic permittivity in r²SCAN, and wasn't made self-consistent. Fitted to the screening in the random-phase approximation on r²SCAN's bands, its inverse range is 1.43 Å⁻¹.", "The search can still miss a lower structure. In 91 settled defects of a random sample, twelve further random starting structures at each charge that they held lowered the least energy at some Fermi level by over 0.1 eV in 11, in r²SCAN's first supercell. The median of those falls was 0.4 eV (17% of the gap), and the largest 1.9 eV. Counting unstable charges too, 27 of 424 states fell by over 0.1 eV. This record's values include no such further random structures.", "To scale any error here, 0.1 eV is 2.2% of this crystal's gap in HSE06. The tests and other runs of ours that the methods' notes cite mostly used earlier builds of the programs."], "on r²SCAN": ["Aligned by the mean electrostatic potential, HSE06's valence-band top lies 0.63 eV below r²SCAN's, and its conduction-band bottom 0.09 eV above r²SCAN's, whose gap is 3.81 eV with the supercell's settings. Unless it is said below, a deep level stays put while those edges move, so its depth changes by that edge's shift.", "With r²SCAN, VASP also relaxed the states that are stable or nearly so in a larger supercell, of 128 atoms whose images lie 12.0 Å apart, and corrected them likewise. That changed their energies by +0.01 eV at −1, +0.02 eV at −1 with the hole trapped and +0.02 eV at −2. The results include those changes, while the structures and the relaxation that follows a capture are the first cell's. Any other charge takes the change of the nearest one that was repeated without a trapped carrier. Counting from the valence-band top, the first cell alone gave (0/−1) not settled; (−1/−2) at 2.67 eV.", "The level (0/−1) isn't given: a further hole may well be held like the one before it, but this method can't show how deeply. At the level (−1/−2) the hole is localised on a single N (one with 3 Al and 1 K neighbours). Its energy is taken from the orbital that it empties, in the distorted cell with that orbital filled, since r²SCAN would spread it out, and moves with the valence-band top from r²SCAN to HSE06. It isn't known whether the defect can turn positive.", "At a charge of −2, it has 4 N at 2.33 to 2.38 Å, where In had 4 N at 2.08 to 2.11 Å. At a charge of −1 the defect has the localised hole. 64% of its orbital is on one N, with 16% on one K nearby. The N's 3 bonds to Al, of 1.81 Å, lengthen by between 0.08 and 0.10 Å, and its bond to K, of 2.34 Å, shortens by 0.09 Å.", "By these energies the crystal can't form from N₂ at 1000 K and 1 bar (−1.03 eV for N), so, of the growths that its competing phases allow, the one that needs the least of that gas is taken, whether or not it is the best. These energies put the crystal 45 meV per atom above its competing phases of other formulas, so it is taken as level with them, which narrows the chemical potentials' range or fixes them.", "At a charge of −1 the defect can capture an electron from the conduction-band bottom, which frees 1.86 eV. The atoms then move, by 1.5 amu^½ Å in mass-weighted distance, and give 0.73 eV to phonons, so the emission peaks at 1.13 eV. Of that relaxation, 0.22 eV is the correction for the cell's size, mostly for the ions' polarisation beyond it. The motion and its forces are only those within the cell. By the forces that set off that motion, the phonons' mean energy is 71 meV, and so the Huang–Rhys factor is 10. That makes the band 0.54 eV wide at half its height in the cold, and 0.57 eV at 300 K. The two states' parabolas cross 0.44 eV up, which is the classical barrier to capture without light. Any error in HSE06's gap passes into these energies. Stiff modes rule the phonons' mean energy, so the Huang–Rhys factor is a lower bound. In our tests of an earlier version of this method in GaN, emission peaks were 0.15 to 0.9 eV too low, or 4 to 26% of its gap.", "These further numbers aren't settled. States at a charge of +2, +1 and 0 aren't counted, since this method can't put a further, loosely held hole on the same footing as the trapped first one. If they are counted, then by r²SCAN's own states, at +2, +1, 0, −1 and −2, without the trapped one, (+2/+1) lies 0.73 eV above the valence-band top, (+1/0) lies 1.41 eV above the valence-band top and (0/−1) lies 1.88 eV above the valence-band top.", "These numbers aren't settled, and are only for information. With the Fermi level at the valence-band top, the formation energy came out at 8.82 eV or less at a charge of 0. A bound isn't a run's energy, but that of the next charge with a weakly bound carrier added.", "The supercell's shape and volume were held, and the strain around this K reaches its images, so the formation energies may be too high or too low.", "HSE06 often makes so wide a gap too narrow, by a few tenths of an eV or, in the widest, by over 2 eV, so levels may lie further from one edge or both than is given, and one just inside the true gap may be missed. The edges' error also passes into the formation energies of charged states, and of those with a shallow or localised carrier.", "The chemical potentials rest on energies at 0 K in r²SCAN, by our DFT code, of the elements, the host and any competing phases, each relaxed within its symmetry and searched for lower magnetic states in small cells. Those phases were picked from lists of known and predicted crystals by earlier calculations and learned potentials' estimates, so one may have been missed. Unmeasured cells that seem to be only the host with a little of the guest weren't counted.", "The potentials depend on a compound of which our lists have no measured structure. If it isn't really so stable, the defect would usually cost less."], "on HSE06": ["Our DFT code then relaxed the perfect cell and seven of the defect's structures in HSE06, on the same lattice. The perfect cell's atoms moved by up to 0.01 Å, which gained 0.01 eV, and the defect's structures were given the same moves beforehand. The valence-band top and the gap of 4.54 eV are HSE06's by our DFT code for the crystal's own cell, whose atoms were relaxed likewise, but on a k-mesh and with its symmetry kept. That widened the gap by 0.01 eV.", "At each structure's end our DFT code searched for a lower electronic state, with the net spin free. The atoms were held in that search, so it can miss a state that is lower only once they have moved. For the states that count it found none more than 0.03 eV lower.", "At a charge of 0 the defect was also relaxed from this hybrid's state at a charge of −1, with a further hole put on another N nearby, which gave the state that counts, whose gain on relaxing is from there. It takes the larger supercell's change at −1, whatever is said of its own charge.", "With r²SCAN, VASP also relaxed the states that are stable or nearly so in a larger supercell, of 128 atoms whose images lie 12.0 Å apart, and corrected them likewise. That changed their energies by +0.02 eV at −1 and +0.02 eV at −2. HSE06 wasn't run in that cell, and its energies at those charges are given the same changes. Any other charge takes the change of the nearest one that was repeated without a trapped carrier. Where its own hole is spread and not trapped, that state takes the change of the one without it.", "As the Fermi level rises through the gap, the defect's charge goes from +2 to +1, then 0, then −1, then −2. (+2/+1) lies 0.57 eV above the valence-band top and 3.97 eV below the conduction-band bottom. (+1/0) lies 1.17 eV above the valence-band top and 3.37 eV below the conduction-band bottom. (0/−1) lies 1.76 eV above the valence-band top and 2.78 eV below the conduction-band bottom. (−1/−2) lies 2.34 eV above the valence-band top and 2.20 eV below the conduction-band bottom.", "Counting from the valence-band top, the study from r²SCAN's energies, in HSE06's gap of 4.53 eV on r²SCAN's structure, has (0/−1) not settled; (−1/−2) at 2.67 eV. That study's energy at a charge of −1 isn't plain r²SCAN's, whose self-interaction tends to spread a carrier. The trapped hole's energy is taken from its orbital, as calculated in the same structure without that carrier.", "At a charge of −2, it has 4 N at 2.34 to 2.39 Å, where In had 4 N at 2.07 to 2.10 Å. At a charge of −1, with one unpaired electron and 69% of the atoms' spin on one N, it has 4 N at 2.26 to 2.39 Å, where In had 4 N at 2.07 to 2.10 Å. At a charge of 0, with two unpaired electrons and 69% of the atoms' spin on two N, it has 4 N at 2.28 to 2.40 Å, where In had 4 N at 2.07 to 2.10 Å. At a charge of +1, with three unpaired electrons and 69% of the atoms' spin on three N, it has 4 N at 2.30 to 2.40 Å, where In had 4 N at 2.07 to 2.10 Å. At a charge of +2, with two unpaired electrons and 74% of the atoms' spin on four N, it has 4 N at 2.31 to 2.35 Å, where In had 4 N at 2.07 to 2.10 Å.", "The defect's own relaxation in HSE06 gained 0.01 eV at +2, 0.07 eV at +1, 0.70 eV at 0, 0.02 eV at −1 and 0.00 eV at −2. With self-interaction taken out, the study in r²SCAN traps a hole 2.67 eV from the valence-band top, at a charge of −1. Methods can differ by half an eV or more on such a carrier, even on one structure.", "At a charge of −1 the defect can capture an electron from the conduction-band bottom, which frees 2.20 eV. The atoms then move, by 1.8 amu^½ Å in mass-weighted distance, and give 0.85 eV to phonons, so the emission peaks at 1.36 eV. Of that relaxation, 0.21 eV is the correction for the cell's size, mostly for the ions' polarisation beyond it. The motion and its forces are only those within the cell. By the forces that set off that motion, the phonons' mean energy is 70 meV, and so the Huang–Rhys factor is 12. That makes the band 0.57 eV wide at half its height in the cold, and 0.61 eV at 300 K. The two states' parabolas cross 0.54 eV up, which is the classical barrier to capture without light. Any error in HSE06's gap passes into these energies. Stiff modes rule the phonons' mean energy, so the Huang–Rhys factor is a lower bound. This hybrid's light, as it's calculated here, wasn't checked against measurement.", "HSE06 often makes so wide a gap too narrow, by a few tenths of an eV or, in the widest, by over 2 eV, so levels may lie further from one edge or both than is given, and one just inside the true gap may be missed.", "The search can miss holes that are trapped on separate anions, and the hybrid was given a further start for them only where its notes say so, on one choice of atoms. So a state with several holes may lie lower than any here, by some tenths of an eV or more, which would move or add levels on the valence band's side.", "A further hole began with its spin parallel to the others. "], "on DD-RSH-CAM": ["Our DFT code then relaxed the perfect cell and six of the defect's structures in DD-RSH-CAM, on the same lattice. The perfect cell's atoms moved by up to 0.01 Å, which gained 0.01 eV, and the defect's structures were given the same moves beforehand. The valence-band top and the gap of 5.22 eV are DD-RSH-CAM's by our DFT code for the crystal's own cell, whose atoms were relaxed likewise, but on a k-mesh and with its symmetry kept. That widened the gap by 0.01 eV. DD-RSH-CAM's share of exact exchange falls from 100% at short range to 22% at long range, which is the inverse of the crystal's electronic permittivity, and is half way between at 0.3 Å.", "At each structure's end our DFT code searched for a lower electronic state, with the net spin free. The atoms were held in that search, so it can miss a state that is lower only once they have moved. For the states that count it found none more than 0.03 eV lower.", "With r²SCAN, VASP also relaxed the states that are stable or nearly so in a larger supercell, of 128 atoms whose images lie 12.0 Å apart, and corrected them likewise. That changed their energies by +0.02 eV at −1 and +0.02 eV at −2. DD-RSH-CAM wasn't run in that cell, and its energies at those charges are given the same changes. Any other charge takes the change of the nearest one that was repeated without a trapped carrier. Where its own hole is spread and not trapped, that state takes the change of the one without it.", "As the Fermi level rises through the gap, the defect's charge goes from +2 to +1, then 0, then −1, then −2. (+2/+1) lies 1.17 eV above the valence-band top and 4.05 eV below the conduction-band bottom. (+1/0) lies 1.82 eV above the valence-band top and 3.40 eV below the conduction-band bottom. (0/−1) lies 2.42 eV above the valence-band top and 2.79 eV below the conduction-band bottom. (−1/−2) lies 3.00 eV above the valence-band top and 2.22 eV below the conduction-band bottom.", "Counting from the valence-band top, the study from r²SCAN's energies, in HSE06's gap of 4.5 eV, has (0/−1) not settled; (−1/−2) at 2.67 eV. That puts (−1/−2) 1.86 eV below HSE06's conduction-band bottom. That study's energy at a charge of −1 isn't plain r²SCAN's, whose self-interaction tends to spread a carrier. The trapped hole's energy is taken from its orbital, as calculated in the same structure without that carrier.", "At a charge of −2, it has 4 N at 2.34 to 2.39 Å, where In had 4 N at 2.07 to 2.11 Å. At a charge of −1, with one unpaired electron and 72% of the atoms' spin on one N, it has 4 N at 2.26 to 2.40 Å, where In had 4 N at 2.07 to 2.11 Å. At a charge of 0, with two unpaired electrons and 72% of the atoms' spin on two N, it has 4 N at 2.27 to 2.39 Å, where In had 4 N at 2.07 to 2.11 Å. At a charge of +1, with three unpaired electrons and 72% of the atoms' spin on three N, it has 4 N at 2.30 to 2.41 Å, where In had 4 N at 2.07 to 2.11 Å. At a charge of +2, with two unpaired electrons and 76% of the atoms' spin on four N, it has 4 N at 2.30 to 2.34 Å, where In had 4 N at 2.07 to 2.11 Å.", "The defect's own relaxation in DD-RSH-CAM gained 0.02 eV at +2, 0.10 eV at +1, 0.33 eV at 0, 0.02 eV at −1 and 0.00 eV at −2. With self-interaction taken out, the study in r²SCAN traps a hole 2.67 eV from the valence-band top, at a charge of −1. Methods can differ by half an eV or more on such a carrier, even on one structure.", "At a charge of 0 the defect can capture an electron from the conduction-band bottom, which frees 2.79 eV. The atoms then move, by 2.1 amu^½ Å in mass-weighted distance, and give 0.86 eV to phonons, so the emission peaks at 1.94 eV. Of that relaxation, 0.22 eV is the correction for the cell's size, mostly for the ions' polarisation beyond it. The motion and its forces are only those within the cell. By the forces that set off that motion, the phonons' mean energy is 68 meV, and so the Huang–Rhys factor is 13. That makes the band 0.57 eV wide at half its height in the cold, and 0.61 eV at 300 K. The two states' parabolas cross 1.1 eV up, which is the classical barrier to capture without light. Any error in DD-RSH-CAM's gap passes into these energies. Stiff modes rule the phonons' mean energy, so the Huang–Rhys factor is a lower bound. This hybrid's light, as it's calculated here, wasn't checked against measurement.", "The search can miss holes that are trapped on separate anions, and the hybrid was given a further start for them only where its notes say so, on one choice of atoms. So a state with several holes may lie lower than any here, by some tenths of an eV or more, which would move or add levels on the valence band's side."]}, "run_times": ["HSE06 single point, with a search for lower states, in our DFT code, 2 runs (64 atoms): 70 to 89 s each on 8 vCPUs (AMD EPYC).", "HSE06 relaxation, with a search for lower states, in our DFT code, 8 runs (64 atoms): 68 to 507 s each on 8 vCPUs (AMD EPYC, Intel Xeon).", "HSE06 band edges of the host in our DFT code (16 atoms): 20 s on 16 vCPUs (AMD EPYC).", "HSE06 relaxation of the host's own cell in our DFT code (16 atoms): 82 s on 8 vCPUs (Intel Xeon).", "HSE06 band edges of the host in our DFT code (16 atoms): 69 s on 8 vCPUs (Intel Xeon).", "DD-RSH-CAM single point, with a search for lower states, in our DFT code, 2 runs (64 atoms): 201 to 342 s each on 8 vCPUs (AMD EPYC).", "DD-RSH-CAM relaxation, with a search for lower states, in our DFT code, 7 runs (64 atoms): 85 to 492 s each on 8 vCPUs (AMD EPYC).", "DD-RSH-CAM band edges of the host in our DFT code (16 atoms): 29 s on 16 vCPUs (AMD EPYC).", "DD-RSH-CAM relaxation of the host's own cell in our DFT code (16 atoms): 123 s on 8 vCPUs (Intel Xeon).", "DD-RSH-CAM band edges of the host in our DFT code (16 atoms): 55 s on 8 vCPUs (Intel Xeon).", "HSE06 single point of a reference in our DFT code, 2 runs (1 atoms): 24 to 30 s each on 8 vCPUs (AMD EPYC).", "r²SCAN single point, with a search for lower states, in our DFT code, 3 runs (64 atoms): 17 to 57 s each on 8 vCPUs (AMD EPYC, Intel Xeon).", "r²SCAN single point of a reference in our DFT code, 2 runs (1 atoms): 5 s each on 8 vCPUs (AMD EPYC)."]}